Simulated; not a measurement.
{"reaction": "TiCl3(SMe) → TiCl3 + SMe", "what": "Loss of SMe from trichloro(methanethiolato)titanium as a radical, in the gas", "ligands": {"SMe": "methanethiolato"}, "about": "Each species is calculated as one uncharged molecule in vacuum, in its lowest form found, whatever its form in a real solid, liquid or vapour. Molecules are chosen to fill series, and some have never been made.", "series": ["Loss of SMe from MCl3(SMe) as a radical, in the gas", "Loss of X from TiCl3X as a radical, in the gas", "Loss of SMe from Ti(SMe)Z3 as a radical, in the gas"], "method": {"program": "The DFT code, in Gaussian basis sets, with all electrons and scalar relativity (X2C).", "structures": "Shapes, conformers and spins were searched with the learned potential OrbMol-v2. The lowest few of each spin were then relaxed in PBE0-D3(BJ), which also gave the harmonic vibrations. That used x2c-TZVPPall on C and H, and the energies' basis on other atoms.", "energies": "Single points on those structures, each with a search for lower electronic states, in x2c-TZVPPall (quadruple zeta from K on) with added diffuse functions, and with no counterpoise correction. Open shells are unrestricted, and so is a singlet where that lowers it. Each species has the spin that is lowest in ωB97M-V, which is the main method. ωB97M(2) is a double hybrid. Its second-order term can fail badly for a partly filled d shell, above all in the first row.", "CCSD(T)": "On restricted Hartree–Fock orbitals, in x2c-TZVPPall, plus MP2's change on going to x2c-QZVPPall with added diffuse functions. Hf to Hg instead have cc-pwCVTZ-PP and cc-pwCVQZ-PP, with core potentials. The valence is correlated, with any shells just under it, and the rest is frozen. It isn't extrapolated to a complete basis.", "thermal_terms": "An ideal gas at 1 bar, of rigid rotors with PBE0-D3(BJ)'s unscaled harmonic vibrations. The entropy of modes under about 100 cm⁻¹ is damped by Grimme's formula. Only one conformer counts, so entropies and free energies of floppy molecules are rough. All the methods share these terms, and the spin–orbit shift.", "charges_and_bond_orders": "Intrinsic charges and spin populations come from the DFT code's own form of intrinsic atomic orbitals, and bond orders are Wiberg–Mayer indices in similar orbitals.", "spin_orbit_coupling": "Only degenerate radicals' first-order lowering is counted, from their PBE0 orbitals, or for a free atom from the DFT code's built-in PBE atom."}, "check_against_measurements": "This reaction counts as unchecked, as the check had too few cases like it. On 30 measured transition metals' bond enthalpies (nearly all to F, Cl or methyl, and none of them to Zr or Hf), ωB97M-V is off by a mean of 18 kJ/mol (4.8%), and passes the marks that were set beforehand.", "check_of_the_search": "Of 139 random reactions that were searched again, with 2.5 times the effort and other random starts, 0 of 263 species and 2 of 32 saddles came out over 4 kJ/mol lower. The largest fall in a barrier was 41 kJ/mol (13%). The reaction enthalpies moved by a mean of 0.1 kJ/mol (0.04%). That leaves out 1 whose repeat hadn't ended.", "doubts": ["Some of these results are doubtful; see the notes after them."], "products_less_reactants": {"enthalpy_at_298_K_kJ_per_mol": {"ωB97M-V": 233.4, "PBE0-D3(BJ)": 252.3, "r²SCAN-D4": 280.9, "ωB97M(2)": 268.6, "CCSD(T)": 267.0}, "agreement": "The 5 values agree on its sign. They span 48 kJ/mol, or 20% of ωB97M-V's.", "its_parts_kJ_per_mol": {"ωB97M-V electronic energy": 245.1, "spin–orbit shift": -2.2, "PBE0-D3(BJ) zero-point energy": -10.1, "heating to 298 K": 0.7}, "PBE0-D3(BJ)_entropy_at_298_K_J_per_mol_K": 148, "ωB97M-V_Gibbs_energy_at_1_bar_kJ_per_mol": {"298 K": 189, "500 K": 157, "700 K": 126}, "D3(BJ)_dispersion's_part_of_PBE0's_value_kJ_per_mol": 16.2}, "the_broken_bond_in_PBE0-D3(BJ)": {"ligand": "SMe", "distances_Å": {"Ti–S": 2.231}, "bond_order": 1.21, "relaxed_force_constant_N_per_m": 232, "ligand's_intrinsic_charge_e": -0.13, "ligand's_Bader_charge_e": -0.34, "electronic_energy_to_part_the_unrelaxed_fragments_kJ_per_mol": 287, "their_relaxation_afterwards_kJ_per_mol": {"the rest": -21, "the ligand": -2}}, "ceilings_on_the_rate": {"method": "A rough ceiling, as no path was searched: the equilibrium constant, times the rate at which the two products would rejoin if every collision of hard spheres 5 Å across did so, and at most kT/h. A barrier to rejoining, a change of spin or the need to line up makes the real rate lower, perhaps by powers of ten. It's the forward rate alone, in the high-pressure limit, so a small molecule at a reactor's pressure can be far slower, and a surface far faster. The rates aren't checked against measurements, and an error of 10 kJ/mol changes one 8-fold at 300 °C. The methods share their entropies, whose error can be tenfold too, and isn't in the spread.", "200 °C": {"log10_of_the_rate_per_s": {"ωB97M-V": -8.0, "PBE0-D3(BJ)": -10.1, "r²SCAN-D4": -13.3, "ωB97M(2)": -11.9, "CCSD(T)": -11.8}, "spread_across_methods_in_powers_of_ten": 5.2, "in_ωB97M-V": {"set_by": "the products' parting", "ΔH_kJ_per_mol": 232, "log10_of_the_prefactor_of_exp(−ΔH/RT)_per_s": 17.6}}, "300 °C": {"log10_of_the_rate_per_s": {"ωB97M-V": -3.5, "PBE0-D3(BJ)": -5.3, "r²SCAN-D4": -7.9, "ωB97M(2)": -6.7, "CCSD(T)": -6.6}, "spread_across_methods_in_powers_of_ten": 4.3, "in_ωB97M-V": {"set_by": "the products' parting", "ΔH_kJ_per_mol": 231, "log10_of_the_prefactor_of_exp(−ΔH/RT)_per_s": 17.5}}, "400 °C": {"log10_of_the_rate_per_s": {"ωB97M-V": -0.4, "PBE0-D3(BJ)": -1.8, "r²SCAN-D4": -4.1, "ωB97M(2)": -3.1, "CCSD(T)": -3.0}, "spread_across_methods_in_powers_of_ten": 3.7, "in_ωB97M-V": {"set_by": "the products' parting", "ΔH_kJ_per_mol": 230, "log10_of_the_prefactor_of_exp(−ΔH/RT)_per_s": 17.5}}}, "species": [{"species": "TiCl3(SMe)", "name": "trichloro(methanethiolato)titanium", "formula": "CH3Cl3STi", "spin": "singlet", "starts_relaxed": {"by the learned potential": 16, "by DFT, until clearly higher": 1}, "in_PBE0-D3(BJ)": {"bonds_to_the_centre": [{"ligand": "Cl", "count": 2, "distances_Å": {"Ti–Cl": 2.185}, "bond_order": 0.99, "relaxed_force_constant_N_per_m": 245, "ligand's_intrinsic_charge_e": -0.35}, {"ligand": "Cl", "count": 1, "distances_Å": {"Ti–Cl": 2.167}, "bond_order": 1.08, "relaxed_force_constant_N_per_m": 262, "ligand's_intrinsic_charge_e": -0.3}, {"ligand": "SMe", "count": 1, "distances_Å": {"Ti–S": 2.231}, "bond_order": 1.21, "relaxed_force_constant_N_per_m": 232, "ligand's_intrinsic_charge_e": -0.13}], "angles_degrees": {"Cl–Ti–Cl": [110, 113], "Cl–Ti–S": [105, 107, 109]}, "centre's_charge_e": {"intrinsic": 1.13, "Bader": 1.99}, "dipole_moment_D": 2.21, "highest_filled_level_eV": -7.85, "orbital_gap_eV": 4.45, "zero_point_energy_kJ_per_mol": 113.4, "entropy_at_298_K_J_per_mol_K": 429, "strongest_harmonic_infrared_bands_[cm⁻¹,km/mol]": [[481, 128], [490, 133], [510, 138], [1344, 8], [1467, 9]], "atoms_Å": "Ti 0.000 0.000 0.000; Cl -0.165 -1.182 -1.831; Cl -1.797 1.211 0.254; Cl 0.471 -1.205 1.738; C 1.099 2.380 -1.604; S 1.725 1.400 -0.202; H 0.488 1.780 -2.277; H 1.967 2.743 -2.151; H 0.517 3.217 -1.224"}}, {"species": "TiCl3", "name": "titanium trichloride", "formula": "Cl3Ti", "spin": "doublet", "⟨S²⟩_in_ωB97M-V": 0.753, "starts_relaxed": {"by the learned potential": 16, "by DFT, until clearly higher": 5}, "in_PBE0-D3(BJ)": {"bonds_to_the_centre": [{"ligand": "Cl", "count": 3, "distances_Å": {"Ti–Cl": 2.19}, "bond_order": 0.99, "relaxed_force_constant_N_per_m": 248, "ligand's_intrinsic_charge_e": -0.4}], "angles_degrees": {"Cl–Ti–Cl": [120]}, "centre's_charge_e": {"intrinsic": 1.18, "Bader": 1.81}, "centre's_intrinsic_spin_population": 1.08, "dipole_moment_D": 0.0, "highest_filled_level_eV": -7.67, "orbital_gap_eV": 4.49, "zero_point_energy_kJ_per_mol": 9.9, "entropy_at_298_K_J_per_mol_K": 333, "strongest_harmonic_infrared_bands_[cm⁻¹,km/mol]": [[503, 340]], "atoms_Å": "Ti 0.000 0.000 0.000; Cl 0.498 -2.129 0.122; Cl -1.982 0.623 -0.694; Cl 1.484 1.506 0.572"}}, {"species": "SMe", "name": "methanethiyl radical", "formula": "CH3S", "smiles": "C[S]", "spin": "doublet", "⟨S²⟩_in_ωB97M-V": 0.753}], "notes_on_the_results": {"doubts": ["ωB97M-V's reaction energy is 34 kJ/mol below CCSD(T)'s 279 (both electronic), so the main value is unsure."]}, "run_times": ["search over shapes, conformers and spins, with the learned potential OrbMol-v2, 3 runs (4 to 9 atoms): 11 to 38 s each on 4 vCPUs (AMD EPYC, Intel Xeon).", "PBE0-D3(BJ) relaxations and vibrations, in the DFT code, 3 runs (4 to 9 atoms): 32 to 280 s each on 4 vCPUs (AMD EPYC).", "single points in four functionals, with PBE0's charges and bond orders, in the DFT code, 3 runs (4 to 9 atoms): 24 to 150 s each on 4 vCPUs (AMD EPYC).", "CCSD(T) in a triple-zeta basis, and MP2 in a quadruple-zeta one, in the DFT code (9 atoms): 58 s on 16 vCPUs (AMD EPYC).", "CCSD(T) in a triple-zeta basis, and MP2 in a quadruple-zeta one, in the DFT code (4 atoms): 104 s on 8 vCPUs (AMD EPYC).", "CCSD(T) in a triple-zeta basis, and MP2 in a quadruple-zeta one, in the DFT code (5 atoms): 15 s on 4 vCPUs (AMD EPYC).", "PBE0-D3(BJ) single points of the two unrelaxed fragments, in the DFT code (4 atoms): 12 s on 4 vCPUs (AMD EPYC)."]}